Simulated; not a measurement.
{"formula": "MgCoGa", "space_group": "Imma", "property": "magnetocrystalline anisotropy and orbital moments", "method": {"name": "r²SCAN with spin–orbit coupling, in the projected form, by second variation, summed by tetrahedra, without the spins' canting", "program": "dft", "known_error": "On 20 ferromagnetic metals in our tests, given their measured structures and orders, it had the measured easy direction for 16 and the anisotropy constant within a factor of two for 10, but another order can reverse its sign. r²SCAN has no unique form for spins that can tilt. On 60 random magnets with small cells, in the DFT code but with smearing, older PAW data and coarser k-meshes, the spin–orbit part in its multicollinear form, which we trust less, differed from the projected form's by a median of 21%, and had the other sign for 6."}, "notes": ["The anisotropy field is 2K/M, the magnetic hardness is √(K/μ₀M²), and the bound on the energy product is for a coercivity as large as that field.", "The anisotropy is for 0 K, and includes the dipolar energy. We haven't tested the orbital moments against measurements.", "The remaining notes are on the crystal's structure and ground state.", "r²SCAN can give a metal moments that are too large, or that the real one lacks, and can choose the wrong order."], "structure": {"cell": {"a": 4.958, "b": 5.108, "c": 6.933}, "sites": [["Mg", "4e", 0, 0.25, 0.6158], ["Co", "4c", 0.25, 0.25, 0.25], ["Ga", "4a", 0, 0, 0]], "relaxed_in": "r²SCAN", "starting_structure": "a calculated one from the Open Quantum Materials Database"}, "values": {"anisotropy_constant_MJ_per_m3": 0.59, "anisotropy_energy_meV_per_magnetic_atom": 0.16, "easy_axis": "b", "hard_axis": "a", "direction_is_clear_of_the_k_point_error": true, "anisotropy_field_T": 3.9, "magnetic_hardness_parameter": 2.29, "bound_on_the_energy_product_kJ_per_m3": 28, "spin_magnetisation_T": 0.38, "orbital_moments_μB": {"spins along b": {"Co": 0.077}, "spins along c": {"Co": 0.07}}}, "ground_state": {"method": "r²SCAN", "program": "dft", "energy_above_hull_meV_per_atom": 0, "magnetic_order": "ferromagnetic"}, "notes_on_the_results": {"notes": ["Spin–orbit coupling is added to the collinear state by second variation. In r²SCAN the spin moments within atomic spheres are Mg −0.03, Co 1.55 μB.", "The easiest direction is b. Spins along c cost 0.161 meV per magnetic atom more, and along a, the hardest, 0.290. The barrier between the first two is K = 0.59 MJ/m³, to within about 0.01 from the k-points and how they are summed.", "In meV per magnetic atom, the energy along c less that along b is made of +0.154 from spin–orbit coupling in second variation with smearing, +0.008 from removing the smearing and +0.000 from the dipolar fields between the atoms (without a sample's shape). Half the change in each element's spin–orbit energy is Mg +0.000, Co +0.125, Ga +0.027. That splits what two elements cause together equally between them, and would add up to the first part if second order were exact.", "Orbital moments are means over a site's atoms, projected on orthogonalised (Löwdin) atomic orbitals, in second variation, and positive where parallel to the atom's spin.", "The dipolar part is summed over the spin density of the run without spin–orbit coupling. It leaves out each atom's field on itself, taking an atom to be all the points that lie nearest to it.", "In its projected form, r²SCAN sees the spin density only along the direction that is being tested, so a tilt of the spins away from that direction has no exchange field. Symmetry lets the spins cant when they lie along some of these directions. The projected form leaves out the energy of that canting, which can exceed the whole anisotropy, and reverse its sign.", "The finest k-mesh has 3,456 points. The directions' energies are summed on it by tetrahedra, which have no smearing but converge more slowly with the k-mesh. The density, the spin and orbital moments and the elements' shares have a Gaussian smearing of 0.1 eV. The PAW data and the cutoff, of 561 eV, are the defaults of the DFT code."]}, "run_times": {"this_property": ["r²SCAN single point (6 atoms, 432 k-points, spin-polarised): 27 s on 4 vCPUs (Intel Xeon).", "NumPy and SciPy, dipolar sum over the spin density: 4 s on 4 vCPUs (Intel Xeon).", "r²SCAN single point with force-theorem magnetic anisotropy, continued from the converged state (6 atoms, 432 k-points, 3,456-point k-mesh for the non-self-consistent bands, spin-polarised): 2.6 min on 4 vCPUs (Intel Xeon).", "Together these used 12 vCPU-minutes."]}}